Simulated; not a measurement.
{"formula": "CoPuO4", "space_group": "Cmmm", "property": "Bader charges", "method": {"name": "r²SCAN+U (U = 2.3 eV on Co and 1 eV on Pu), with Bader's analysis of the density", "program": "our DFT code", "known_error": "In our tests on over 100 crystals, our DFT code's and VASP's mean charges of an element differed by 0.01 e in the median, and by about 0.3 e at most, in perchlorates, where our DFT code's match a calculation with all the electrons."}, "notes": ["Sites are numbered by element in the order of the structure's list, and are given only where an element's atoms differ by 0.05 e or more.", "A Bader charge is not an oxidation state: in a salt it's usually smaller, and in an alloy it also counts how the atoms share the space.", "Our own script averages the atoms' charges, and gives any maximum of the density on a bond between two like atoms of a non-metal or metalloid to those atoms.", "The values leave out spin–orbit coupling.", "The remaining notes are on the crystal's structure and ground state.", "In our tests on oxides, the gap in r²SCAN with a U missed measured ones by 0.5 eV on average, and was about as often too wide as too narrow.", "r²SCAN+U can choose the wrong magnetic order, or give one to a crystal that really has none."], "caution": "The crystal's structure or ground state is in some doubt; see the notes after the results.", "structure": {"cell": {"a": 6.455, "b": 6.501, "c": 3.477}, "sites": [["Co", "2a", 0, 0, 0], ["Pu", "2c", 0.5, 0, 0.5], ["O", "4h", 0.2045, 0, 0.5], ["O", "4i", 0, 0.2998, 0]], "relaxed_in": "r²SCAN+U (U = 2.3 eV on Co and 1 eV on Pu)", "starting_structure": "a calculated one from the Alexandria database"}, "values": {"mean_charges_e": {"Co": 1.49, "Pu": 2.7, "O": -1.05}, "charges_of_unlike_sites_e": {"O1": -0.99, "O2": -1.11}, "mean_basin_volumes_Å3": {"Co": 9.3, "Pu": 14.0, "O": 12.4}}, "ground_state": {"method": "r²SCAN+U", "program": "our DFT code", "energy_above_hull_meV_per_atom": 163, "magnetic_order": "antiferromagnetic"}, "notes_on_the_results": {"notes": ["The remaining notes are on the crystal's structure and ground state.", "The ground state's moments on plutonium are the spins alone, without the orbital moments that spin–orbit coupling brings. The real moments on plutonium, and their order, may be quite different, or they may vanish.", "An order of the f orbitals strains the crystal by up to 1.0% and shifts atoms by up to 0.05 Å, which is averaged out in the structure that is given."]}, "run_times": {"this_property": ["Our DFT code, r²SCAN+U single point with Bader charges (12 atoms, 252 k-points, spin-polarised): 30 s on 16 vCPUs (Intel Xeon)."]}}